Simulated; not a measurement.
{"formula": "Sc2S3", "space_group": "C2/m", "property": "point defect", "of": {"defect": "interstitial S"}, "method": {"name": "HSE06 supercell at one k-point, with the atoms held where r²SCAN left them after a search in PBEsol, and corrected for its size", "program": "VASP 6.6.1, with our DFT code for the band gap and the permittivities, and pydefect 0.10.1 for the correction"}, "notes": ["Charges from +2 to −2 were calculated, in a supercell of 50 atoms whose images lie 10.4 Å apart. There, at one mean-value k-point, away from Γ, VASP relaxed 19 defect structures with PBEsol, and then, with r²SCAN, the best at each charge that the defect held. A relaxation stops, often at its first step in the second functional, once it is predicted to gain under 4 meV more in the first or 8 meV in the second, and that gain is counted. One that runs out of steps may have up to 50 meV left. The size correction (after Kumagai and Oba) uses a static permittivity of 20 to 22 by axis.", "Only its likeliest places were calculated, so a lower one may have been missed. Only the nearest neighbours are listed, so longer bonds may be left out.", "The remaining notes are on the crystal's structure and ground state.", "The gap in r²SCAN is typically 20 to 30% too narrow, by our tests."], "caution": "Some of these results are doubtful; see the notes after them.", "structure": {"cell": {"a": 6.404, "b": 11.076, "c": 6.37, "beta": 109.55}, "sites": [["Sc", "2a", 0, 0, 0], ["Sc", "2d", 0, 0.5, 0.5], ["Sc", "4g", 0, 0.3328, 0], ["S", "4i", 0.2622, 0, 0.7556], ["S", "8j", 0.2487, 0.338, 0.7595]], "relaxed_in": "r²SCAN", "starting_structure": "a calculated one from the Materials Project"}, "values": {"host_band_gap_eV": 1.92, "stable_charges": [2, 0], "further_charges_may_be_stable": true, "transition_levels": [{"charges": "+2/0", "above_valence_band_eV": 0.27, "below_conduction_band_eV": 1.64}]}, "ground_state": {"method": "r²SCAN", "program": "our DFT code", "energy_above_hull_meV_per_atom": 0, "magnetic_order": "none"}, "notes_on_the_results": {"notes": ["VASP then ran HSE06 on three of the defect's structures and on the perfect cell, with the atoms held. Those are the states that were stable in r²SCAN or might become so, and the hybrid hasn't tested any other charge. The valence-band top is the perfect cell's highest level, moved by r²SCAN's step from its k-point to the true top, and the gap of 1.9 eV is HSE06's by our DFT code.", "As the Fermi level rises through the gap, the defect's charge goes from +2 to 0. (+2/0) lies 0.27 eV above the valence-band top and 1.64 eV below the conduction-band bottom. It takes more than one electron at once, but there the charge +1 lies 0.02 eV higher, so near that a negative U isn't shown. No negative state was found to be stable in the gap.", "Counting from the valence-band top, the study from r²SCAN's energies, in the same gap, has (+2/+1) at 0.17 eV; (+1/0) at 0.28 eV.", "At a charge of 0, it has 1 S at 2.11 Å and 1 Sc at 2.53 Å, and one S atom has moved 1.2 Å away from it. At a charge of +2, it has 2 S at 2.08 to 2.12 Å.", "That near the valence-band top, and at so high a charge, (+2/0) may not lie in the gap at all, given the error of the correction for the cell's size.", "Another form of this crystal is 4 meV per atom lower, so this one may be unstable to a distortion that this supercell can't hold."], "on_the_method": {"known_error": "This sort of defect wasn't checked systematically, but donors' levels deeper than 0.1 eV were 0.3 eV from measured ones on average, and anion vacancies' 0.5 eV."}}, "run_times": {"this_property": ["Our DFT code, r²SCAN single point (10 atoms, 36 k-points): 8 s on 4 vCPUs (AMD EPYC).", "Our DFT code, HSE06 single point with band energies (10 atoms, 80 k-points, bands at 2 k-points): 86 s on 16 vCPUs (AMD EPYC).", "Our DFT code, r²SCAN single point with band energies (10 atoms, 100 k-points, bands at 4 k-points): 8 s on 4 vCPUs (AMD EPYC).", "Our DFT code, r²SCAN DFPT Γ-point phonons, permittivity and Born charges with their ground state (10 atoms, 80 k-points, further k-points of its own for the field's response): 44 s on 16 vCPUs (AMD EPYC).", "pydefect, finite-size charge corrections, 18 runs: 2 to 3 s each on 4 vCPUs (AMD EPYC), summing to 38 s.", "Its runs, timed or not, include those on the perfect crystal, and the semilocal search for the defect's structures."]}}